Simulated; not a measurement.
{"formula": "V0.25Ir0.75O2", "space_group": "P4_2/mnm", "property": "random alloy", "of": {"alloy": "V1-xIrxO2", "x": 0.75}, "method": {"name": "r²SCAN+U (U = 1 eV on V) on a special quasirandom cell of 48 atoms, at 0 K and without the entropy of mixing", "program": "The DFT code, and icet 4.0 for the arrangement", "known_error": "We have no test on such alloys, and in our tests on eight alloys of two metals, the mixing energy missed the measured or fitted one by 17 meV per atom on average, and by 48 in Cu–Au."}, "notes": ["r²SCAN+U can choose the wrong magnetic order for an end member, or give one to a crystal that really has none.", "Spin–orbit coupling is left out, though it is strong on Ir, and can change or remove the moments, and with them the order and any gap.", "The cell holds only 4 V atoms, so it is a rough stand-in for a random alloy.", "The distances are means over each shared site's 6 nearest atoms.", "The formation energy is relative to fcc Ir, V's fitted energy and O₂'s fitted energy.", "Our list of phases has no other structure of this formula, so none was compared."], "caution": "Some of these results are doubtful; see the notes after them.", "values": {"mixing_energy_meV_per_atom": 5.5, "interaction_parameter_eV_per_shared_site": 0.088, "formation_energy_eV_per_atom": -1.395, "net_spin_moment_μB_per_atom": 0.13, "mean_sizes_of_spin_moments_in_atomic_spheres_μB": {"Ir": 0.08, "V": 1.0}, "density_g_per_cm3": 10.0, "volume_Å3_per_atom": 10.45, "volume_above_vegards_law_percent": 0.3, "mean_nearest_neighbour_distances_Å": {"V–O": 1.95, "Ir–O": 1.98}}, "structure": {"cell": {"a": 4.485, "c": 3.118}, "sites": [[{"V": 0.25, "Ir": 0.75}, "2a", 0, 0, 0], ["O", "4f", 0.3064, 0.3064, 0]], "relaxed_in": "r²SCAN+U", "starting_structure": "one between the relaxed VO2 and IrO2, both begun in the structure of VO2, which is a calculated one from the Materials Project"}, "ground_state": {"method": "r²SCAN+U", "program": "dft", "energy_above_hull_meV_per_atom": 6}, "notes_on_the_results": {"notes": ["The cell has no gap in r²SCAN+U, so HSE06 wasn't run.", "The mixing energy takes the end members on the cell's own k-points, and would be 5.4 meV per atom with them on their usual meshes. In our tests on small cells of metals, the k-points left errors of up to 4 meV per atom in the mixing energy.", "The cell's spins were started in the ferromagnetic order that was found for VO2, with its ions' orbitals filled as in the end members. No other start was tried, so a lower state may exist, and a real alloy's spins may be disordered. The mixing energy is taken from each end member's own lowest state, which for IrO2 has no moments.", "The cell comes out as a metal with its U, which suits insulators: a U favours moments, and an order of charges or orbitals that would open a gap can be missed.", "A U can give moments to a compound with one d electron that really has none, as it does the metal SrVO₃, and VO₂, whose ions really pair. An end member here has similarly small moments, so the alloy's values may share that doubt.", "The structure is the supercell's average, in VO2's symmetry, and the atoms lie up to 0.05 Å from its sites. A learned potential took the relaxation's first steps, and DFT finished it."]}, "run_times": {"this_property": ["r²SCAN+U single point, 25 runs: from 2 s (6 atoms, 300 k-points, light settings) to 67 s (24 atoms, 100 k-points, spin-polarised, light settings) on 4 vCPUs, summing to 8.5 min.", "r²SCAN+U single point, 8 runs (spin-polarised): from 7 s (24 atoms, 80 k-points, light settings) to 83 s (24 atoms, 384 k-points) on 16 vCPUs (AMD EPYC), summing to 3.2 min.", "r²SCAN+U single point (48 atoms, 192 k-points, spin-polarised): 6.3 min on 32 vCPUs (AMD EPYC).", "r²SCAN+U search for the lowest filling of the orbitals, 2 runs (spin-polarised, light settings): 24 s (24 atoms, 18 k-points) and 33 s (6 atoms, 54 k-points) on 4 vCPUs (AMD EPYC).", "r²SCAN+U relaxation, 3 runs (6 atoms): from 16 s (648 k-points, 6 steps) to 26 s (300 k-points, spin-polarised, 7 steps) on 4 vCPUs (AMD EPYC), summing to 60 s.", "r²SCAN+U relaxation, 4 runs (spin-polarised): from 27 s (12 atoms, 160 k-points, 6 steps) to 19 min (48 atoms, 72 k-points, 6 steps) on 16 vCPUs (AMD EPYC), summing to 24 min.", "r²SCAN+U single point with band energies, 2 runs (12 atoms, 330 k-points, spin-polarised): 15 s (bands at 197 k-points) and 15 s (bands at 34 k-points) on 16 vCPUs (AMD EPYC).", "r²SCAN+U single point with band energies (12 atoms, 330 k-points, bands at 7 k-points, spin-polarised): 56 s on 4 vCPUs (AMD EPYC).", "The learned potential PET-MAD, first guess at the structure, which DFT may not use (24 atoms): 11 s on 4 vCPUs (Intel Xeon).", "r²SCAN single point, 4 runs: from 11 s (6 atoms, 1,440 k-points) to 84 s (24 atoms, 40 k-points, spin-polarised) on 4 vCPUs (AMD EPYC), summing to 3.1 min.", "r²SCAN single point, 12 runs: from 5 s (24 atoms, 162 k-points, light settings) to 96 s (48 atoms, 81 k-points, spin-polarised, light settings) on 16 vCPUs (AMD EPYC), summing to 5.7 min.", "r²SCAN relaxation, 7 runs (24 atoms): from 28 s (144 k-points, 4 steps) to 2.9 min (144 k-points, spin-polarised, 6 steps) on 16 vCPUs, summing to 8.9 min.", "r²SCAN single point with band energies (6 atoms, 1,440 k-points, bands at 526 k-points): 7 s on 16 vCPUs (AMD EPYC).", "The learned potential PET-OMat, relaxations of the shaken end members, with the choice of their supercell (48 atoms): 21 s on 4 vCPUs (Intel Xeon).", "icet and the learned potential PET-OMat, search for a special quasirandom structure, and its relaxation to start DFT from (48 atoms): 18 s on 4 vCPUs (Intel Xeon).", "Together these used 16 vCPU-hours.", "Its runs, timed or not, include those on its pure end members."]}}